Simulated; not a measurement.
{"formula": "SrMgSb2", "space_group": "P4/nmm", "property": "Mössbauer parameters", "of": {"nucleus": "121Sb"}, "method": {"name": "r²SCAN+rVV10", "program": "dft", "known_error": "In our tests its isomer shifts missed 16 measured ones by 0.5 mm/s on average, and its quadrupole couplings missed 83 measured ones of various elements, three of them Sb's, by 10% in the median."}, "notes": ["The parameters are for atoms at rest. Velocities are for the γ ray of 37.13 keV. The coupling is eQVzz, for the ground level's tabulated quadrupole moment Q of −543 mb (Stone, IAEA, INDC(NDS)-0833, 2021). A site's number counts its element's sites in the structure's order.", "The isomer shift is against InSb, from the density at the nucleus by a straight line that is fitted to the measured shifts of 16 sites. In our tests that line put InSb itself at +0.47 mm/s, and not at zero. How well it ranks similar crystals hasn't been tested.", "Spin–orbit coupling is left out, which can move the gradients at and beside Sb. In our tests it moved some heavy elements' by next to nothing, and Bi's in Bi₂Se₃ by over half."], "caution": "The crystal's structure or ground state is in some doubt; see the notes after the results.", "values": {"sites": {"Sb1": {"isomer_shift_mm_per_s": -1.28, "quadrupole_coupling_mm_per_s": 21.85, "Vzz_1e21_V_per_m2": -49.8, "asymmetry": 0, "Vzz_axis": "along c"}, "Sb2": {"isomer_shift_mm_per_s": 1.05, "quadrupole_coupling_mm_per_s": -1.79, "Vzz_1e21_V_per_m2": 4.09, "asymmetry": 0, "Vzz_axis": "along c"}}, "mean_isomer_shift_mm_per_s": -0.11}, "structure": {"origin_choice": 2, "cell": {"a": 4.472, "c": 11.857}, "sites": [["Sr", "2c", 0.25, 0.25, 0.2803], ["Mg", "2a", 0.75, 0.25, 0], ["Sb", "2b", 0.75, 0.25, 0.5], ["Sb", "2c", 0.25, 0.25, 0.8486]], "relaxed_in": "r²SCAN+rVV10", "starting_structure": "a calculated one from the Alexandria database"}, "ground_state": {"method": "r²SCAN+rVV10", "program": "dft", "energy_above_hull_meV_per_atom": 27, "magnetic_order": "none"}, "notes_on_the_results": {"notes": ["By Löwdin's projections, Sb1's valence shell holds 1.64 s and 3.43 p electrons, of which the p orbital along the axis of Vzz holds 1.51 electrons, and the two across it 0.96 each on average; Sb2's valence shell holds 1.64 s and 4.53 p electrons, of which the p orbital along the axis of Vzz holds 1.50 electrons, and the two across it 1.51 each on average. These counts move charge from anions to cations, so they compare only between sites with like neighbours, and to about 0.03 electron. In our tests such counts followed large changes of a gradient, but not always those of about 10%. In a few test crystals an s electron was worth about −19 mm/s of shift, and a p electron +1.", "The remaining notes are on the crystal's structure and ground state.", "Another structure of this formula, one built by analogy in space group Pnma, lies 6 meV per atom below the crystal."]}, "run_times": {"this_property": ["r²SCAN+rVV10 single point with electric field gradients, 2 runs (8 atoms): 7 s (784 k-points) and 8 s (1,620 k-points) on 16 vCPUs (AMD EPYC).", "r²SCAN+rVV10 single point (8 atoms, 384 k-points): 41 s on 4 vCPUs (Intel Xeon).", "Together these used 6.7 vCPU-minutes."]}}